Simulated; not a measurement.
{"formula": "CaBiRuO6", "space_group": "P-31c", "property": "lattice thermal conductivity", "of": {"temperature_K": 600}, "method": {"name": "the phonons' Boltzmann equation with three-phonon, four-phonon and isotope scattering but none by spins, and wave-like tunnelling between branches, on forces from r²SCAN", "program": "The DFT code, phono3py 4.13 and FourPhonon 1.3, with our own scripts for the force constants", "known_error": "In our test of r²SCAN near 300 K on 44 crystals that are bonded in three dimensions, it lay typically 13% above single crystals' measured values and 50% above polycrystals', and one in ten was off by a factor of 2. None of those was a metal or a magnet, or held hydrogen."}, "notes": ["The crystal is taken as perfectly ordered, and any mixing of its elements on one kind of site, as in a solid solution, would usually lower the conductivity, and greatly if their masses differ widely.", "The conductivity is a mean over directions, for the perfect lattice as it is at 0 K, whether or not that survives to this temperature.", "The force constants were fitted to the forces in 40 randomly displaced supercells, with Born charges found by perturbation theory with PBEsol+U, on the crystal as relaxed in that, with a U of 3.5 eV on Ru.", "The strongest bonds set the cubic forces' share, which says little of a loosely held atom.", "The carriers' medians are weighted by the heat that each mode carries, and that of the free path needn't be the product of the other two. These medians follow whichever modes still carry the heat, so more scattering can raise them.", "The carriers' speed along a direction is only its part that way, and the figures that name no direction are of the mean.", "Branches are counted from the lowest at each wavevector.", "The phonons' mesh has 405 wavevectors, and a listed mode's share of the heat is that of all its equivalent wavevectors together. The modes nearest Γ also stand for the longer waves that the mesh misses, so their shares, and those of the lowest frequencies, depend on the mesh.", "Tunnelling between branches is in the conductivity, and is left out of the shares of the heat and of the medians.", "The heat capacity and the diffusivity too are the vibrations' alone.", "Wavevectors q are in the reciprocal axes of the conventional cell.", "The vibrations are calculated without spin–orbit coupling, which can shift them with such heavy atoms.", "The remaining notes are on the crystal's structure and ground state.", "The magnetic orders were compared without spin–orbit coupling, which is strong on Ru, and can change which is lowest.", "r²SCAN can choose the wrong magnetic order, or give one to a crystal that really has none."], "caution": "The crystal's structure or ground state is in some doubt; see the notes after the results.", "structure": {"cell": {"a": 5.375, "c": 9.853}, "sites": [["Ca", "2b", 0, 0, 0], ["Bi", "2c", "1/3", "2/3", 0.25], ["Ru", "2d", "2/3", "1/3", 0.25], ["O", "12i", 0.0256, 0.3763, 0.6392]], "relaxed_in": "r²SCAN", "starting_structure": "a calculated one from the Alexandria database"}, "values": {"conductivity_W_per_m_K": 2.6, "conductivity_by_axis_W_per_m_K": {"a": 3.1, "b": 3.1, "c": 1.5}, "isotopically_pure_conductivity_W_per_m_K": 2.6, "conductivity_in_100_nm_grains_W_per_m_K": 2.1, "conductivity_by_axis_within_one_100_nm_grain_W_per_m_K": {"a": 2.5, "b": 2.5, "c": 1.3}, "frequency_below_which_heat_is_carried_in_100_nm_grains_cm-1": {"50%": 64, "90%": 193}, "percent_of_heat_by_the_lowest_three_branches_in_100_nm_grains": 52, "lattice_thermal_diffusivity_mm2_per_s": 0.93, "isochoric_heat_capacity_MJ_per_m3_K": 2.82, "heat_carriers": {"median_free_path_nm": 17, "median_speed_km_per_s": 2.5, "median_lifetime_ps": 6.3, "percent_of_heat_capacity_that_carries_half_the_heat": 0.74}, "heat_carriers_along_the_best_direction": {"median_speed_km_per_s": 2.2, "median_lifetime_ps": 6.3, "percent_of_heat_capacity_that_carries_half_the_heat": 0.4}, "heat_carriers_along_the_worst_direction": {"median_speed_km_per_s": 1.5, "median_lifetime_ps": 7.2, "percent_of_heat_capacity_that_carries_half_the_heat": 0.34}, "frequency_below_which_heat_is_carried_cm-1": {"50%": 54, "90%": 170}, "percent_of_heat_by_frequency_cm-1": {"0 to 25": 5, "25 to 50": 38, "50 to 75": 21, "75 to 100": 14, "100 to 125": 9, "125 to 150": 2, "150 to 175": 2, "175 to 200": 2, "200 to 225": 1, "225 to 250": 1, "over 250": 5}, "percent_of_heat_by_branch": {"1": 19, "2": 15, "3": 26, "4": 3, "5": 8, "6": 7, "7 to 54": 22}, "modes_that_carry_the_most_heat": [{"branch": 3, "at": "q = (1/9, 0, 0)", "equivalent_wavevectors": 6, "frequency_cm-1": 48, "speed_km_per_s": 5.9, "lifetime_ps": 17, "percent_of_heat": 11.9}, {"branch": 3, "at": "q = (1/9, 0, 1/5)", "equivalent_wavevectors": 12, "frequency_cm-1": 54, "speed_km_per_s": 5.0, "lifetime_ps": 7.0, "percent_of_heat": 6.2}, {"branch": 1, "at": "q = (1/9, 0, 1/5)", "equivalent_wavevectors": 12, "frequency_cm-1": 26, "speed_km_per_s": 2.4, "lifetime_ps": 26, "percent_of_heat": 5.1}, {"branch": 1, "at": "q = (1/9, 0, 0)", "equivalent_wavevectors": 6, "frequency_cm-1": 20, "speed_km_per_s": 2.4, "lifetime_ps": 29, "percent_of_heat": 3.5}, {"branch": 2, "at": "q = (1/9, 0, 1/5)", "equivalent_wavevectors": 12, "frequency_cm-1": 30, "speed_km_per_s": 2.8, "lifetime_ps": 12, "percent_of_heat": 3.1}, {"branch": 2, "at": "q = (1/9, 0, 0)", "equivalent_wavevectors": 6, "frequency_cm-1": 25, "speed_km_per_s": 3.1, "lifetime_ps": 14, "percent_of_heat": 2.8}, {"branch": 1, "at": "q = (1/9, 0, 2/5)", "equivalent_wavevectors": 12, "frequency_cm-1": 38, "speed_km_per_s": 2.1, "lifetime_ps": 18, "percent_of_heat": 2.2}, {"branch": 3, "at": "q = (0, 0, 1/5)", "equivalent_wavevectors": 2, "frequency_cm-1": 27, "speed_km_per_s": 3.8, "lifetime_ps": 22, "percent_of_heat": 2.0}], "heat_capacity_weighted_anharmonic_linewidth_percent_of_frequency": 3.6, "cubic_forces_at_classical_thermal_displacements_percent_of_harmonic": 21, "four_phonon_percent_of_heat_carrying_phonons_scattering": 8, "tunnelling_percent_of_conductivity": 13}, "ground_state": {"method": "r²SCAN", "program": "dft", "energy_above_hull_meV_per_atom": 30, "magnetic_order": "antiferromagnetic"}, "notes_on_the_results": {"notes": ["The forces are those of the antiferromagnetic state that was calculated, at 0 K. Its spins then have less symmetry than the crystal, so the fit averages the force constants over their domains, and misses the harmonic forces by 1.3%. Heat that the spins carry is left out, and so is their scattering of phonons. That scattering would lower the lattice's part, above all where the spins are disordered. In our test at 300 K, MnF₂, MnO and MnTe, and NiO and Fe₂O₃ with a U, came out at 0.7 to 1.4 times their measured conductivities, but Cr₂O₃ at 3.4 times.", "The conductivity would be 8% higher without four-phonon scattering, and unchanged in the relaxation-time approximation.", "Our own correction for the longest sound waves, which phono3py's mesh samples poorly, gives 13% of the conductivity.", "The grains' walls are taken to scatter every phonon. The conductivity in grains includes 0.35 W/(m K) of tunnelling, which was calculated again with the walls' scattering added to the modes' widths. The values by axis within one grain include tunnelling.", "Tunnelling isn't calculated again for the mean values without four-phonon scattering and with one isotope of each element, but is held at 0.35 W/(m K).", "By the fitted force constants, the lowest optical mode at Γ is 65 cm⁻¹, moving the atoms mostly perpendicular to c, with 57% of its kinetic energy on Bi, 23% on Ru and 19% on O; and the lowest mode of the waves that double the cell, at A, is 44 cm⁻¹, moving the atoms mostly perpendicular to c, with 51% of its kinetic energy on Bi, 23% on Ru and 21% on O. A mode can be low because its atoms are heavy, so these shares needn't show which atom is held most loosely.", "A separate calculation of its harmonic spectrum, by frozen waves, found no imaginary mode at its own wavevectors.", "The remaining notes are on the crystal's structure and ground state.", "A non-collinear magnetic order, of which none was calculated, is likely to be lower.", "Without a U, the gap in r²SCAN of a compound with moments on an open d shell can be several times too narrow."]}, "run_times": {"this_property": ["Drawing of randomly displaced supercells: 3 s on 4 vCPUs (AMD EPYC).", "r²SCAN single point, 44 runs (spin-polarised): from 43 s (108 atoms, 6 k-points) to 3.3 min (180 atoms, 9 k-points) on 16 vCPUs (AMD EPYC), summing to 64 min.", "PBEsol+U single point, 3 runs (36 atoms, spin-polarised): from 11 s (24 k-points) to 26 s (90 k-points) on 16 vCPUs (AMD EPYC), summing to 61 s.", "PBEsol+U relaxation (36 atoms, 54 k-points, spin-polarised, 5 steps): 42 s on 16 vCPUs (Intel Xeon).", "PBEsol+U single point with band energies, 2 runs (36 atoms, 90 k-points, spin-polarised): 37 s (bands at 25 k-points) and 84 s (bands at 95 k-points) on 16 vCPUs (AMD EPYC).", "PBEsol+U DFPT permittivity and Born charges with their ground state (36 atoms, 54 k-points, further k-points of its own for the field's response, spin-polarised): 3.5 min on 16 vCPUs (AMD EPYC).", "phono3py and FourPhonon, phonon Boltzmann transport with three-phonon scattering and randomly sampled four-phonon processes, after a fit of force constants to given forces (18 atoms, 405 three-phonon q-points): 4.6 min on 16 vCPUs (AMD EPYC).", "Together these used 20 vCPU-hours."]}}